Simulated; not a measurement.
{"material": "amorphous SiO₂/largely crystalline HfO₂ with an oxide layer of 50% Ba and 50% Tl, at 10.9×10¹⁴ cations/cm²", "family": "thinner and thicker dipole layers between amorphous silica and largely crystalline hafnia", "design": {"dopant": "Tl", "codopant": "Ba", "share": 50, "cations": 12}, "added_cations_1e14_per_cm2": {"Ba": 5.44, "Tl": 5.44}, "method": "Learned potentials made this structure. NEP89 quenched the two films, and PET-MAD relaxed them, and then, with every mass set to 25 u, melted the middle of the stack at 5000 K, held it at 3200 K for 4.5 ps, cooled it to 1400 K in 9 ps and then to 100 K, and relaxed it. r²SCAN at 500 eV (PAW, Γ point, dipole correction) then relaxed it for up to 12 steps, towards 0.12 eV/Å. Atoms tagged 0 stayed where the potentials put them, and those tagged 2 moved as one body. The undoped stacks' and crystalline oxides' values were calculated beforehand in the DFT code, with the same PAW files. A threshold shift is the vacuum step of a blank, which is the same stack with a layer of HfO₂, less this stack's. The blank's layer has as many cations as this one. What HSE06 adds to the blank is taken from a blank with eight. No cell was tested for whether bonds still join the silica to the hafnia.", "check_against_measurements": "At this dose the method failed its check. With La, Al and Y, mean shifts from the blank were 0.37 V off, where predicting no shift gives 0.29, though the three came out in the measured order. From the stack with no layer, which wasn't the check's zero, they were 0.20 V off. The measured values were interpolated or scaled from other doses, and the other elements and quantities are unchecked at this one. No measured shift was compared for Ba. No measured shift was compared for Tl.", "limits": "There is no silicon channel, gate metal or fixed charge, and the layer was put at the interface by hand. The potentials have no explicit long-range electrostatics. PET-MAD's energies favour large dipoles more than r²SCAN's do, so it probably exaggerates differences between layers. The slab's free faces can set its gap. The melt's height is fixed by an assumed volume for each oxide, which the added thickness mostly repeats.", "note": "This is one small glass. Its step scatters from glass to glass by 0.6 to 1.2 V, depending on the layer, so only the mean of many is a prediction. A state's shares are as the DFT code divides it among the atoms, and another division would give other shares.", "zero_of_the_shifts": "The blank only adds HfO₂ to HfO₂, which should shift nothing, yet its vacuum step lies 0.41 ± 0.05 V from that of the stack with no layer, for an unknown cause. So the zero of these shifts is unsure by about that much, and those from the blank were mostly more negative than the measured ones.", "threshold_shift_of_all_cells_V": {"mean": -1.543, "standard_error": 0.081, "cells": 124, "mean_from_the_stack_with_no_layer": -1.138}, "r2SCAN": {"vacuum_step_hafnia_less_silica_eV": -0.943, "slab_gap_eV": 2.769, "highest_filled_state_shares": {"O": 0.64, "Si": 0.0, "Hf": 0.04, "Ba": 0.01, "Tl": 0.31}, "lowest_empty_state_shares": {"O": 0.27, "Si": 0.01, "Hf": 0.01, "Ba": 0.12, "Tl": 0.59}, "threshold_shift_V": -0.314, "largest_force_left_eV_per_angstrom": 0.068, "dopants": {"Ba": {"effective_coordination_number": 4.95, "oxygen_bond_angstrom": 2.651, "share_of_its_oxygens_on_Si": 0.54, "share_of_its_oxygens_on_Hf": 0.54}, "Tl": {"effective_coordination_number": 2.82, "oxygen_bond_angstrom": 2.516, "share_of_its_oxygens_on_Si": 0.72, "share_of_its_oxygens_on_Hf": 0.33}}, "Si_O_Si_bridges": 42, "oxygens_on_one_Si": 13, "O_O_bonds": 0}, "HSE06_on_that_structure": {"vacuum_step_hafnia_less_silica_eV": -1.045, "slab_gap_eV": 3.381}, "structure_from_the_learned_potentials": {"cell_angstrom": [10.5, 10.5, 31.0], "elements": "O Si Si O O Si Si O O Si O O Si O O O O O Si O O O O O O O O O Si O O Si O O O Si Si O O O Si O O O Si O O Si O O Si Si Si O Si O O O O Si O O Si Si Si O Si Si O O O O Hf Hf O Hf Hf O O O Hf Hf O O O O O O O O O O Hf O O O Hf Hf Hf O O O O O O Hf O Hf O O O O O O O O O Hf Hf Hf O O O Hf O O O Hf O O Hf Hf Hf O O Hf O O Hf O O Hf O Hf Ba O O O O Tl Tl O Ba O O Ba O Ba O Ba Tl Tl Tl Tl Ba", "tags": "100010111110100100110000101010101110111100001000010111000110101000100110121112112212122212122221121221112221121211222221211111121211212222111122111111111111111111111", "positions_angstrom": [[0.1, 10.306, 10.288], [2.773, 7.508, 6.185], [5.548, 6.995, 6.99], [3.584, 1.217, 7.93], [2.469, 1.582, 10.279], [3.217, 6.475, 8.696], [10.465, 4.776, 10.613], [2.655, 2.986, 12.679], [4.348, 10.32, 10.39], [4.75, 9.968, 12.004], [8.301, 2.506, 9.333], [2.497, 7.604, 7.785], [1.774, 2.348, 11.517], [8.548, 8.969, 6.028], [0.393, 4.509, 6.764], [1.162, 8.625, 11.869], [6.854, 7.806, 7.501], [10.115, 5.268, 9.127], [3.852, 1.174, 9.571], [4.513, 8.388, 12.35], [9.142, 8.653, 8.598], [6.147, 5.694, 6.228], [2.276, 0.732, 5.798], [8.913, 0.657, 7.565], [3.549, 2.029, 18.296], [10.33, 0.14, 5.42], [0.675, 1.29, 12.15], [8.212, 4.478, 7.471], [0.198, 10.152, 12.024], [4.796, 1.503, 5.648], [1.05, 3.622, 10.75], [2.027, 4.667, 6.718], [4.282, 4.894, 10.243], [9.0, 10.087, 12.147], [4.989, 2.272, 9.938], [0.05, 9.358, 9.018], [5.312, 3.844, 9.686], [4.09, 0.403, 13.133], [6.405, 10.149, 12.115], [2.809, 6.979, 10.243], [6.69, 4.342, 6.928], [7.545, 0.778, 5.304], [4.416, 7.71, 6.033], [2.776, 3.269, 6.308], [7.715, 0.32, 11.487], [5.593, 3.934, 8.071], [2.401, 5.958, 5.75], [9.656, 5.201, 7.58], [9.346, 6.672, 6.969], [7.781, 1.94, 11.826], [8.824, 0.057, 6.033], [5.062, 2.616, 18.326], [1.32, 7.476, 10.742], [0.655, 7.913, 9.412], [1.202, 10.078, 6.125], [2.55, 5.073, 8.206], [4.798, 6.534, 8.35], [0.588, 6.116, 11.387], [6.677, 4.109, 10.583], [6.364, 1.635, 6.061], [9.113, 4.214, 11.321], [6.475, 1.238, 7.643], [7.976, 3.181, 10.78], [3.366, 1.736, 6.415], [7.773, 1.135, 8.627], [0.888, 9.844, 7.716], [2.917, 5.684, 15.567], [8.456, 7.984, 7.293], [6.737, 3.186, 5.816], [2.282, 4.206, 15.706], [7.554, 0.125, 9.868], [1.851, 8.677, 5.532], [4.552, 3.138, 21.656], [4.562, 2.148, 25.27], [0.906, 9.611, 19.754], [8.145, 3.131, 21.59], [1.163, 8.703, 21.575], [2.811, 0.999, 25.694], [5.124, 8.415, 16.343], [7.813, 6.766, 20.728], [2.809, 10.065, 24.167], [6.314, 10.064, 24.165], [0.786, 4.324, 20.099], [4.561, 3.401, 23.688], [5.146, 7.314, 20.23], [6.314, 8.691, 25.635], [9.812, 8.69, 25.646], [8.072, 8.653, 23.683], [4.554, 10.27, 20.17], [2.809, 6.252, 25.695], [6.391, 9.468, 21.949], [4.562, 0.676, 23.879], [9.809, 4.81, 24.171], [8.061, 5.929, 23.875], [6.312, 0.999, 25.693], [2.752, 9.897, 22.096], [8.311, 8.514, 21.53], [4.561, 7.398, 25.267], [4.595, 7.454, 17.921], [1.053, 8.652, 23.683], [8.064, 3.403, 23.686], [9.841, 9.828, 22.017], [10.188, 7.383, 21.071], [8.129, 9.685, 19.922], [1.06, 0.68, 23.878], [2.808, 4.812, 24.173], [4.56, 5.926, 23.88], [1.305, 2.97, 21.516], [6.244, 4.614, 21.985], [6.313, 3.44, 25.641], [8.105, 1.692, 20.208], [8.063, 0.679, 23.875], [3.164, 6.374, 17.043], [3.204, 8.661, 18.676], [1.06, 3.401, 23.691], [2.807, 8.692, 25.635], [6.311, 6.251, 25.694], [8.063, 2.146, 25.269], [6.311, 4.812, 24.17], [6.29, 5.629, 20.152], [4.562, 8.651, 23.683], [5.124, 3.691, 19.661], [2.708, 7.469, 21.453], [6.494, 0.472, 20.397], [9.644, 1.234, 18.088], [9.981, 2.077, 21.656], [9.561, 4.625, 22.066], [8.063, 7.398, 25.266], [9.853, 5.919, 18.255], [9.807, 3.438, 25.645], [9.898, 0.714, 19.982], [2.677, 0.184, 18.943], [1.058, 7.399, 25.268], [2.898, 4.466, 22.026], [9.808, 6.247, 25.696], [9.812, 10.06, 24.169], [9.811, 0.995, 25.696], [1.059, 5.927, 23.88], [4.342, 8.728, 21.488], [8.006, 4.36, 19.856], [3.046, 1.97, 21.527], [9.664, 5.612, 20.215], [2.811, 3.441, 25.646], [1.06, 2.145, 25.273], [4.173, 2.639, 14.741], [0.438, 9.908, 13.727], [6.143, 6.059, 18.17], [1.253, 1.606, 19.814], [6.212, 1.927, 21.787], [6.188, 7.345, 10.696], [10.315, 1.454, 14.56], [2.035, 0.052, 17.117], [7.829, 4.573, 17.16], [6.047, 1.338, 18.621], [1.955, 6.789, 14.794], [2.942, 9.307, 14.758], [4.333, 5.515, 14.736], [0.906, 7.947, 17.656], [5.605, 3.254, 16.957], [3.219, 5.468, 12.385], [6.106, 7.263, 14.542], [7.742, 0.39, 16.993], [2.814, 5.696, 19.95], [10.207, 7.41, 13.925], [1.1, 3.091, 17.713]]}, "structure_after_r2SCAN": {"cell_angstrom": [10.5, 10.5, 31.0], "elements": "O Si Si O O Si Si O O Si O O Si O O O O O Si O O O O O O O O O Si O O Si O O O Si Si O O O Si O O O Si O O Si O O Si Si Si O Si O O O O Si O O Si Si Si O Si Si O O O O Hf Hf O Hf Hf O O O Hf Hf O O O O O O O O O O Hf O O O Hf Hf Hf O O O O O O Hf O Hf O O O O O O O O O Hf Hf Hf O O O Hf O O O Hf O O Hf Hf Hf O O Hf O O Hf O O Hf O Hf Ba O O O O Tl Tl O Ba O O Ba O Ba O Ba Tl Tl Tl Tl Ba", "tags": "100010111110100100110000101010101110111100001000010111000110101000100110121112112212122212122221121221112221121211222221211111121211212222111122111111111111111111111", "positions_angstrom": [[0.068, 10.291, 10.294], [2.773, 7.508, 6.185], [5.548, 6.995, 6.99], [3.584, 1.217, 7.93], [2.419, 1.499, 10.211], [3.217, 6.475, 8.696], [10.444, 4.74, 10.602], [2.695, 2.998, 12.485], [4.35, 10.274, 10.328], [4.71, 9.872, 11.938], [8.293, 2.512, 9.323], [2.497, 7.604, 7.785], [1.737, 2.283, 11.443], [8.548, 8.969, 6.028], [0.393, 4.509, 6.764], [1.141, 8.594, 11.853], [6.854, 7.806, 7.501], [10.115, 5.268, 9.127], [3.838, 1.14, 9.56], [4.592, 8.267, 12.201], [9.142, 8.653, 8.598], [6.147, 5.694, 6.228], [2.276, 0.732, 5.798], [8.913, 0.657, 7.565], [3.24, 1.548, 17.882], [10.33, 0.14, 5.42], [0.73, 1.211, 12.184], [8.212, 4.478, 7.471], [0.183, 10.116, 12.02], [4.796, 1.503, 5.648], [0.922, 3.495, 10.672], [2.027, 4.667, 6.718], [4.254, 4.902, 10.167], [8.96, 10.116, 12.142], [4.943, 2.264, 9.952], [0.05, 9.358, 9.018], [5.28, 3.826, 9.672], [3.916, 0.199, 13.054], [6.341, 10.208, 12.12], [2.802, 6.983, 10.228], [6.69, 4.342, 6.928], [7.545, 0.778, 5.304], [4.416, 7.71, 6.033], [2.776, 3.269, 6.308], [7.663, 0.33, 11.478], [5.593, 3.934, 8.071], [2.401, 5.958, 5.75], [9.656, 5.201, 7.58], [9.346, 6.672, 6.969], [7.776, 1.948, 11.808], [8.824, 0.057, 6.033], [4.787, 2.034, 17.968], [1.314, 7.446, 10.726], [0.645, 7.906, 9.404], [1.202, 10.078, 6.125], [2.55, 5.073, 8.206], [4.798, 6.534, 8.35], [0.611, 6.062, 11.358], [6.633, 4.088, 10.588], [6.364, 1.635, 6.061], [9.063, 4.251, 11.315], [6.475, 1.238, 7.643], [7.954, 3.19, 10.766], [3.366, 1.736, 6.415], [7.773, 1.135, 8.627], [0.888, 9.844, 7.716], [2.627, 5.482, 15.429], [8.456, 7.984, 7.293], [6.737, 3.186, 5.816], [1.945, 4.032, 15.573], [7.531, 0.126, 9.86], [1.851, 8.677, 5.532], [4.247, 2.48, 21.274], [4.227, 1.507, 24.884], [0.606, 9.178, 19.501], [7.834, 2.541, 21.198], [0.844, 8.072, 21.227], [2.476, 0.359, 25.308], [4.945, 8.154, 16.435], [7.543, 6.132, 20.404], [2.473, 9.425, 23.781], [5.979, 9.423, 23.779], [0.516, 3.818, 19.744], [4.226, 2.76, 23.303], [4.976, 6.762, 19.977], [5.978, 8.05, 25.249], [9.476, 8.049, 25.261], [7.737, 8.012, 23.298], [4.289, 9.897, 19.89], [2.474, 5.611, 25.31], [6.087, 8.902, 21.556], [4.226, 0.036, 23.494], [9.474, 4.169, 23.785], [7.726, 5.288, 23.49], [5.977, 0.358, 25.308], [2.387, 9.342, 21.685], [7.947, 7.932, 21.133], [4.226, 6.758, 24.881], [4.3, 7.037, 17.868], [0.718, 8.012, 23.298], [7.728, 2.762, 23.301], [9.493, 9.159, 21.663], [9.931, 6.862, 20.398], [7.813, 9.097, 19.517], [0.725, 0.039, 23.492], [2.473, 4.171, 23.788], [4.225, 5.285, 23.495], [0.96, 2.401, 21.112], [5.899, 4.002, 21.606], [5.978, 2.8, 25.256], [7.794, 1.166, 19.746], [7.728, 0.039, 23.489], [2.74, 6.265, 16.873], [2.964, 8.12, 18.969], [0.725, 2.76, 23.305], [2.472, 8.051, 25.249], [5.976, 5.61, 25.308], [7.728, 1.506, 24.883], [5.976, 4.172, 23.785], [5.998, 5.007, 19.798], [4.227, 8.01, 23.298], [4.883, 3.053, 19.318], [2.393, 6.822, 21.249], [6.228, -0.086, 20.014], [9.345, 0.472, 17.622], [9.644, 1.471, 21.278], [9.259, 4.027, 21.66], [7.728, 6.758, 24.881], [9.538, 5.232, 17.831], [9.472, 2.798, 25.259], [9.564, 0.143, 19.55], [2.411, -0.228, 18.864], [0.723, 6.759, 24.882], [2.575, 3.78, 21.673], [9.473, 5.606, 25.31], [9.476, 9.42, 23.783], [9.476, 0.355, 25.31], [0.724, 5.286, 23.494], [3.967, 8.18, 21.034], [7.682, 3.784, 19.451], [2.719, 1.363, 20.895], [9.341, 5.036, 19.8], [2.476, 2.8, 25.26], [0.725, 1.505, 24.887], [3.747, 2.329, 14.663], [0.333, 9.801, 13.716], [5.751, 5.543, 17.841], [0.832, 1.175, 19.361], [5.947, 1.337, 21.435], [6.3, 7.293, 10.686], [9.729, 1.118, 14.485], [1.917, -0.692, 17.045], [7.467, 4.118, 16.714], [5.738, 0.718, 18.2], [1.785, 6.556, 14.496], [2.814, 9.031, 14.7], [4.13, 5.294, 14.781], [0.499, 7.585, 17.53], [5.369, 2.725, 16.64], [3.301, 5.458, 12.345], [5.975, 6.974, 14.729], [7.318, -0.176, 16.548], [2.584, 5.098, 19.675], [10.069, 7.304, 13.75], [0.703, 2.727, 17.381]]}, "run_times": ["melt and quench of 2 cells with the learned potential PET-MAD, 64 runs (165 atoms): 3,746 to 5,618 s each on 4 vCPUs (AMD EPYC).", "r²SCAN relaxation, 124 runs (165 atoms): 135 to 843 s each on 16 vCPUs (AMD EPYC, Intel Xeon).", "HSE06 single point, 4 runs (165 atoms): 507 to 550 s each on 16 vCPUs (AMD EPYC)."]}